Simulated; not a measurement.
{"formula": "GdAgGe", "space_group": "P-62m", "property": "sound speeds, the Debye temperature, and rough estimates of the thermal conductivity", "method": {"name": "Christoffel's equation for sound, starting from the crystal as relaxed in r²SCAN+rVV10", "program": "dft", "run_in": "r²SCAN+rVV10", "by_quantity": ["Debye temperature, longitudinal speed of sound, transverse speed of sound: r²SCAN+rVV10, from the elastic constants"], "in_general": "The elastic constants, from strained cells in the ground state's own method, give the speeds and the Debye temperature. Cahill's model gives the conductivity of a glass, and Slack's formula a rough one for the crystal, with no scattering calculated and the anharmonicity guessed from Poisson's ratio. In our test on 51 measured crystals, with r²SCAN's elastic constants, Slack's was typically off by a factor of 2.6, either way. The ground state's own program gives the stresses. Our own scripts fit the elastic constants to them, and apply the published formulas."}, "structure": {"cell": {"a": 7.149, "c": 4.224}, "sites": [["Gd", "3f", 0.4156, 0, 0], ["Ag", "3g", 0.7506, 0, 0.5], ["Ge", "1a", 0, 0, 0], ["Ge", "2d", "1/3", "2/3", 0.5]], "relaxed_in": "r²SCAN+rVV10", "starting_structure": "a measured one from the Crystallography Open Database"}, "values": {"longitudinal_sound_speed_of_a_polycrystal_in_km/s": 4.29, "shear_sound_speed_of_a_polycrystal_in_km/s": 2.47, "Debye_mean_of_the_sound_speeds_in_km/s": 2.74, "highest_sound_speed_in_any_direction_in_km/s": 4.45, "lowest_sound_speed_in_any_direction_in_km/s": 2.24, "acoustic_impedance_of_a_polycrystal_in_MRayl": 38.6, "Debye_temperature_from_the_elastic_constants_in_K": 296, "least_lattice_thermal_conductivity_at_300_K_by_Cahill's_model_in_W/(m_K)": 0.64, "lattice_thermal_conductivity_at_300_K_by_Slack's_formula_in_W/(m_K)": null}, "notes_on_the_results": {"notes": ["Sound, from the elastic constants by the DFT code's r²SCAN+rVV10: in a polycrystal 4.29 km/s lengthwise and 2.47 in shear, from a bulk modulus of 92.0 GPa, a shear modulus of 55.0 GPa and a density of 9.00 g/cm³. Its acoustic impedance is 38.6 MRayl.", "The three waves' speeds in km/s are 4.12, 2.74 and 2.37 along a; 4.21, 2.74 and 2.74 along c. Over all directions they range from 2.24 to 4.45.", "Debye temperature: 296 K, from a mean speed of 2.74 km/s, which is over the single crystal's directions and weights the slowest waves most.", "Cahill's model gives 0.64 W/(m K) at 300 K for the conductivity that its lattice would have as a glass, which is roughly the least that it could have.", "In r²SCAN+rVV10 it is a metal, whose electrons carry and scatter heat, so Slack's estimate is left out."]}, "run_times": {"this_calculation": ["r²SCAN+rVV10 relaxation in a fixed cell for the elastic constants, 9 runs (18 atoms, 308 k-points, spin-polarised): from 10 min to 47 min (both of those: 5 steps) on 16 vCPUs (AMD EPYC), summing to 3.4 h."]}}